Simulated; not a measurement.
{"formula": "Ca6ZrO8", "space_group": "Fm-3m", "property": "band gap", "method": {"name": "HSE06, without phonons or spin–orbit coupling, but for the values that name the coupling", "program": "dft"}, "values": {"band_gap_eV": 5.76, "gap_type": "direct", "valence_top_at": "Γ", "conduction_bottom_at": "Γ", "least_direct_gap_eV": 5.76, "band_gap_with_spin_orbit_eV": 5.74}, "structure": {"cell": {"a": 9.542}, "sites": [["Ca", "24d", 0, 0.25, 0.25], ["Zr", "4a", 0, 0, 0], ["O", "8c", 0.25, 0.25, 0.25], ["O", "24e", 0.2214, 0, 0]], "relaxed_in": "r²SCAN", "starting_structure": "a calculated one, made by putting other elements into a structure from the Materials Project or the Crystallography Open Database and relaxing it with the learned potential PET-OMat"}, "ground_state": {"method": "r²SCAN", "program": "dft", "energy_above_hull_meV_per_atom": 16, "band_gap_eV": 4.63, "magnetic_order": "none"}, "notes_on_the_results": {"notes": ["The gap with spin–orbit coupling is HSE06's, less the 0.02 eV that the coupling takes from the gap in r²SCAN on this structure."], "on_the_method": {"known_error": "In our tests on crystals other than halides to which it gave 4 to 6 eV, HSE06 missed 14 measured band gaps by 0.4 eV on average, nearly always too narrow, and 28 edges of absorption by as much, either way."}}, "run_times": {"this_property": ["HSE06 single point (15 atoms, 3×3×3 k-mesh): 12 s on 16 vCPUs (Intel Xeon).", "r²SCAN+SOC single point with band energies (15 atoms, 4×4×4 k-mesh, with a search for the band edges): 46 s on 16 vCPUs (Intel Xeon).", "Together these used 15 vCPU-minutes.", "Of these, the runs added for a study of the band edges with spin–orbit coupling used 12 vCPU-minutes."]}}